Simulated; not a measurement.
{"formula": "RbCuZrS3", "space_group": "Cmcm", "property": "relaxed structure and ground state", "method": {"name": "r²SCAN+D4", "program": "dft", "in_general": "The crystal is relaxed with density functional theory in a plane-wave PAW code, using r²SCAN+D4, with spin. That is r²SCAN, a meta-GGA functional, with the D4 correction for dispersion forces. DFT starts from a learned potential's guess (PET-MAD or PET-OMat) where that lies near the starting structure, and from the starting structure too where the guess goes far. A few collinear magnetic orders are tried wherever a moment survives, and the relaxation keeps the starting symmetry unless such an order lowers it. All this is at 0 K, for perfectly ordered crystals, without zero-point energy, spin–orbit coupling or a Hubbard U. D4 adds an attraction between pairs of atoms, whose strength goes by their elements, their numbers of neighbours and their estimated charges, and a term for triples. For many elements the pairs' strength can change abruptly with the number of neighbours, which put steps of up to 40 meV per atom in the energies of their measured crystals as we scaled the cells. Such steps turned up with Be, Na, Mg, K, Ca, Cr, Mn, Fe, Co, Ni, Rb, Sr, Tc, Ru, Pd, In, Sn, Cs, Ba, Eu, Re, Os, Tl and Pb, though seldom with some of them. Smaller ones, of up to about 7 meV per atom, also turned up with some of the other elements, most often Mo and W."}, "notes": ["The dispersion term of r²SCAN+D4 can change abruptly with an atom's number of neighbours. As we scaled measured crystals' cells, this put steps of up to 11 meV per atom in the energies of some with Rb. We didn't check this crystal or its elements' references for such a step. One could make its cell and energy wrong."], "values": {"volume_Å3_per_atom": 22.41, "density_g_per_cm3": 4.15, "formation_energy_eV_per_atom": -1.491, "band_gap_eV": 0.84, "least_direct_gap_eV": 0.84, "magnetic_order": "none"}, "structure": {"cell": {"a": 3.753, "b": 14.617, "c": 9.804}, "sites": [["Rb", "4c", 0, 0.2571, 0.25], ["Cu", "4c", 0, 0.5353, 0.25], ["Zr", "4a", 0, 0, 0], ["S", "4c", 0, 0.9414, 0.25], ["S", "8f", 0, 0.3829, 0.5525]], "relaxed_in": "r²SCAN+D4", "starting_structure": "a calculated one from the Alexandria database", "before_relaxation": {"space_group": "Cmcm", "cell": {"a": 3.785, "b": 14.941, "c": 9.861}, "sites": [["Rb", "4c", 0, 0.2562, 0.25], ["Cu", "4c", 0, 0.5328, 0.25], ["Zr", "4a", 0, 0, 0], ["S", "4c", 0, 0.94, 0.25], ["S", "8f", 0, 0.385, 0.5535]]}}, "notes_on_the_results": {"notes": ["Relaxed RbCuZrS₃: space group Cmcm, 12 atoms in the primitive cell, 22.41 Å³ per atom, 4.15 g/cm³", "Neighbours: Rb has 8 S (2 at 3.28, 4 at 3.38 and 2 at 3.49 Å). Cu has 4 S (2 at 2.28 and 2 at 2.32 Å) and 4 Zr at 3.13 Å [CuS₄ tetrahedron, angles 108 to 117°]. Zr has 6 S (4 at 2.59 and 2 at 2.60 Å) and 4 Cu at 3.13 Å [ZrS₆ octahedron]. S1 has 2 Cu at 2.32 Å (108° apart), 2 Zr at 2.60 Å and 2 Rb at 3.28 Å. S2 has 1 Cu at 2.28 Å, 2 Zr at 2.59 Å and 3 Rb (2 at 3.38 and 1 at 3.49 Å). The shortest Rb–Cu distance is 3.75 Å, Rb–Rb 3.75 Å, Cu–Cu 3.75 Å and Zr–Zr 3.75 Å.", "Formation energy: −1.491 eV per atom, from bcc Rb (space group Im-3m), fcc Cu (space group Fm-3m), ω-Zr (space group P6/mmm; r²SCAN+D4 puts this form 13 meV per atom lower than hcp Zr) and orthorhombic S₈ (space group Fddd).", "Magnetism: no moments survive from a start with parallel spins.", "Band gap (r²SCAN+D4): 0.84 eV, direct, at Γ."]}, "run_times": {"this_calculation": ["The learned potential PET-MAD, first guess at the structure, which DFT may not use (12 atoms): 14 s on 4 vCPUs (Intel Xeon).", "r²SCAN+D4 single point, 3 runs (12 atoms): from 9 s (48 k-points, spin-polarised) to 11 s (192 k-points) on 4 vCPUs (AMD EPYC), summing to 29 s.", "r²SCAN+D4 relaxation (12 atoms, 80 k-points, 5 steps): 9 s on 16 vCPUs (AMD EPYC).", "r²SCAN+D4 single point with band energies (12 atoms, 120 k-points, bands at 118 k-points): 7 s on 16 vCPUs (AMD EPYC).", "r²SCAN+D4 single point with band energies (12 atoms, 120 k-points, bands at 11 k-points): 8 s on 4 vCPUs (AMD EPYC).", "Together these used 7.7 vCPU-minutes."]}}